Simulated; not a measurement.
{"formula": "Hf2CoRu5B2", "space_group": "P4/mbm", "property": "Bader charges", "method": {"name": "r²SCAN, with Bader's analysis of the density", "program": "our DFT code", "known_error": "In our tests on over 100 crystals, our DFT code's and VASP's mean charges of an element differed by 0.01 e in the median, and by about 0.3 e at most, in perchlorates, where our DFT code's match a calculation with all the electrons."}, "notes": ["Sites are numbered by element in the order of the structure's list, and are given only where an element's atoms differ by 0.05 e or more.", "A Bader charge is not an oxidation state: in a salt it's usually smaller, and in an alloy it also counts how the atoms share the space.", "Our own script averages the atoms' charges, and gives any maximum of the density on a bond between two like atoms of a non-metal or metalloid to those atoms.", "Electrons between the atoms, as in an electride, count as an atom's unless the density has a maximum there.", "The values leave out spin–orbit coupling.", "The remaining notes are on the crystal's structure and ground state.", "r²SCAN can give a metal moments that are too large, or that the real one lacks, and can choose the wrong order."], "structure": {"cell": {"a": 9.243, "c": 3.051}, "sites": [["Hf", "4g", 0.1756, 0.6756, 0], ["Co", "2a", 0, 0, 0], ["Ru", "2c", 0, 0.5, 0.5], ["Ru", "8j", 0.0713, 0.2133, 0.5], ["B", "4g", 0.3753, 0.8753, 0]], "relaxed_in": "r²SCAN", "starting_structure": "a calculated one from the Alexandria database"}, "values": {"mean_charges_e": {"Hf": 1.74, "Co": 0.17, "Ru": -0.58, "B": -0.38}, "charges_of_unlike_sites_e": {"Ru1": -0.54, "Ru2": -0.59}, "mean_basin_volumes_Å3": {"Hf": 12.0, "Co": 11.4, "Ru": 15.9, "B": 7.6}}, "ground_state": {"method": "r²SCAN", "program": "our DFT code", "energy_above_hull_meV_per_atom": 0, "magnetic_order": "ferromagnetic"}, "run_times": {"this_property": ["Our DFT code, r²SCAN single point with Bader charges (20 atoms, 352 k-points, spin-polarised): 2.1 min on 16 vCPUs (Intel Xeon)."]}}